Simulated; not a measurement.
{"formula": "YRh2Ge2", "space_group": "I4/mmm", "property": "phonon-limited electrical resistivity", "method": {"name": "Harmonic phonons and their coupling to the electrons by linear response in r²SCAN, without spin–orbit coupling, and then the Boltzmann equation, whose result our own script scales to the converged plasma energy", "program": "dft", "known_error": "In our tests it gave 0.35 to 1.6 times the measured resistivities of 37 compounds, and typically 0.85 times."}, "notes": ["The mesh of phonons stands for a supercell 12 Å wide. The electrons' smearing of 0.4 eV, with which the phonons were calculated, can hide a weak charge-density wave. For the sums over the Fermi surface, the phonons and their coupling were interpolated onto a much denser mesh.", "The resistivity that is given without an axis is the inverse of the conductivity's mean over directions, the mean free path is a mean too, and the plasma energy a root mean square.", "In our tests on 20 superconductors, λ in r²SCAN was typically 1.5 times the value inferred from experiment."], "caution": "Some of these results are doubtful; see the notes after them.", "structure": {"cell": {"a": 4.109, "c": 10.304}, "sites": [["Y", "2a", 0, 0, 0], ["Rh", "4d", 0, 0.5, 0.25], ["Ge", "4e", 0, 0, 0.3779]], "relaxed_in": "r²SCAN", "starting_structure": "a measured one from the Crystallography Open Database"}, "values": {"resistivity_300K_microohm_cm": 26, "resistivity_by_axis_300K_microohm_cm": {"a": 39, "c": 16}, "resistivity_rise_300K_percent_per_K": 0.36, "resistivity_77K_microohm_cm": 4.2, "resistivity_of_8nm_wire_along_best_of_three_axes_300K_microohm_cm": 26, "current_weighted_mean_free_path_300K_nm": 7.0, "drude_lifetime_300K_fs": 11, "electronic_thermal_conductivity_by_wiedemann_franz_300K_W_per_m_K": 28, "plasma_energy_eV": 4.1, "plasma_energy_by_axis_eV": {"a": 3.4, "c": 5.2}, "root_mean_square_fermi_speed_1e6_m_per_s": 0.45, "states_of_both_spins_at_fermi_level_per_eV_per_atom": 0.56, "electron_phonon_coupling_lambda": 0.42, "transport_electron_phonon_coupling": 0.46, "phonon_energy_below_which_half_of_the_transport_coupling_lies_meV": 15, "phonon_energy_below_which_half_of_the_resistivity_at_77K_lies_meV": 14}, "ground_state": {"method": "r²SCAN", "program": "dft", "energy_above_hull_meV_per_atom": 0, "magnetic_order": "none"}, "notes_on_the_results": {"notes": ["The density of states is averaged over much less than 0.1 eV, and a mean over that range differs from it.", "In μΩ cm, the resistivity is 1207 times the transport coupling, λ_tr, over the square of the plasma energy in eV, times 0.96 for how fully 300 K excites the phonons, and times 0.85 for the rest: the current favours the states that scatter least, and the bands change within kT of the Fermi level. The rise with temperature and the value at 77 K are by Ziman's formula, which at 77 K lay 10 to 80% above the full Boltzmann equation in our tests.", "The wire is a square one along c, the best of three directions at right angles, whose walls scatter every electron diffusely. Wires in other directions may differ: in our two tests on cubic metals, they gave up to 7% more in NiAl, and about twice as much in ReO₃.", "The mean free path isn't scaled to the converged plasma energy, and its convergence with the mesh for the Fermi surface wasn't checked. With an eighth of the points on the mesh for the Fermi surface, the resistivity comes out within 1%, and the wire's differs by under 1%. The density of states on the mesh for the Fermi surface is 5% above the converged one, so λ is probably about as much too high. The figure that is given for the states at the Fermi level is the converged one, and not the mesh's. The phonons' own mesh wasn't refined. At q = (0.5, 0, 0.5) in the reciprocal axes of the cell that is given, where a distortion would double the primitive cell, the phonons are merely interpolated, so an instability there could be missed."]}, "run_times": {"this_property": ["r²SCAN single point, 2 runs (5 atoms): 5 s (128 k-points) and 8 s (972 k-points) on 4 vCPUs (AMD EPYC).", "r²SCAN relaxation (5 atoms, 512 k-points, 4 steps): 9 s on 4 vCPUs (AMD EPYC).", "r²SCAN DFPT electron–phonon coupling with its ground state, Boltzmann resistivity and Eliashberg equations (5 atoms, 432 k-points, 16-point q-mesh, 8,192-point fine k- and q-mesh): 54 min on 16 vCPUs (Intel Xeon).", "Together these used 14 vCPU-hours."]}}